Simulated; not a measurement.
{"material": "amorphous SiO₂/largely crystalline HfO₂ with an oxide layer of 75% La and 25% P", "family": "dipole layers between amorphous silica and largely crystalline hafnia", "design": {"dopant": "La", "codopant": "P", "share": 25}, "added_cations_1e14_per_cm2": {"La": 5.44, "P": 1.81}, "method": "Learned potentials made this structure. NEP89 quenched the two films, and PET-MAD relaxed them, and then, with every mass set to 25 u, melted the middle of the stack at 5000 K, held it at 3200 K for 4.5 ps, cooled it to 1400 K in 9 ps and then to 100 K, and relaxed it. r²SCAN at 500 eV (PAW, Γ point, dipole correction) then relaxed it for up to 12 steps, towards 0.12 eV/Å. Atoms tagged 0 stayed where the potentials put them, and those tagged 2 moved as one body. The undoped stacks' and crystalline oxides' values were calculated beforehand in the DFT code, with the same PAW files. A threshold shift is the vacuum step of a blank, which is the same stack with a layer of HfO₂, less this stack's. In trials with P alone, no chain of bonds joined the silica to the hafnia in 3 of 16 cells. The shift of such a cell is that of two separate faces with the oxide between them, and not of a bonded gate stack.", "check_against_measurements": "This method missed its check: for six elements, differences between mean shifts were 0.32 V off, where 0.25 was allowed and predicting no change gives 0.44. That supports a large change's direction, and not its size. The other quantities are unchecked. No measured shift was compared for P.", "limits": "There is no silicon channel, gate metal or fixed charge, and the layer was put at the interface by hand. The potentials have no explicit long-range electrostatics. PET-MAD's energies favour large dipoles more than r²SCAN's do, so it probably exaggerates differences between layers. The slab's free faces can set its gap. The melt's height is fixed by an assumed volume for each oxide, which the added thickness mostly repeats.", "note": "This is one small glass. Its step scatters from glass to glass by 0.6 to 1.2 V, depending on the layer, so only the mean of many is a prediction. A state's shares are as the DFT code divides it among the atoms, and another division would give other shares.", "zero_of_the_shifts": "The blank only adds HfO₂ to HfO₂, which should shift nothing, yet its vacuum step lies 0.26 ± 0.05 V from that of the stack with no layer, for an unknown cause. So the zero of these shifts is unsure by about that much, and those from the blank were mostly more negative than the measured ones.", "threshold_shift_of_all_cells_V": {"mean": -0.515, "standard_error": 0.074, "cells": 128, "mean_from_the_stack_with_no_layer": -0.25}, "r2SCAN": {"vacuum_step_hafnia_less_silica_eV": -0.812, "slab_gap_eV": 4.034, "highest_filled_state_shares": {"O": 0.95, "Si": 0.0, "Hf": 0.05, "La": 0.0, "P": 0.0}, "lowest_empty_state_shares": {"O": 0.38, "Si": 0.01, "Hf": 0.06, "La": 0.55, "P": 0.0}, "threshold_shift_V": -1.05, "largest_force_left_eV_per_angstrom": 0.094, "dopants": {"La": {"effective_coordination_number": 4.28, "oxygen_bond_angstrom": 2.365, "share_of_its_oxygens_on_Si": 0.38, "share_of_its_oxygens_on_Hf": 0.71}, "P": {"effective_coordination_number": 3.97, "oxygen_bond_angstrom": 1.541, "share_of_its_oxygens_on_Si": 0.38, "share_of_its_oxygens_on_Hf": 0.38}}, "Si_O_Si_bridges": 40, "oxygens_on_one_Si": 16, "O_O_bonds": 0}, "structure_from_the_learned_potentials": {"cell_angstrom": [10.5, 10.5, 30.0], "elements": "O O O O Si O Si O O O O O Si O O Si Si Si O Si Si O O O Si O Si O O Si O O O Si O O O O O Si Si O O Si O O O O O Si Si O O O O O O Si Si O Si O O O Si Si O O Si O O Si O Hf Hf O O O O O O O O O O O O Hf O O Hf Hf O O O Hf Hf O O Hf O Hf Hf O Hf Hf Hf Hf O O Hf O Hf O O O O O O O O O O Hf O O O O Hf Hf Hf Hf O O O O Hf O Hf O O Hf O O La P O O O O La La O O O O O O O La La O P O La O", "tags": "0100111100100001010001101111000100100000111011001000101111110001101011012121122222111221122212221112111211211122221211112111212221121222222121111111111111111111111111", "positions_angstrom": [[7.958, 3.794, 7.8], [6.212, 8.76, 10.245], [5.118, 6.359, 5.5], [9.864, 5.05, 6.249], [2.86, 9.722, 9.69], [0.892, 2.894, 10.013], [3.941, 4.88, 10.603], [6.729, 9.417, 12.924], [9.252, 0.925, 7.951], [0.346, 1.408, 5.818], [3.879, 4.007, 11.952], [6.62, 9.999, 7.814], [1.799, 3.466, 8.762], [5.679, 4.941, 7.588], [5.818, 0.955, 5.641], [4.785, 6.518, 16.798], [1.825, 1.175, 6.496], [6.034, 8.477, 11.836], [1.164, 7.209, 6.707], [4.845, 2.131, 6.191], [5.746, 4.946, 5.956], [6.648, 3.09, 9.801], [6.074, 1.375, 11.844], [1.703, 10.051, 6.501], [1.019, 1.38, 10.651], [7.707, 4.751, 11.783], [9.577, 8.219, 12.526], [8.793, 7.17, 13.462], [5.318, 7.782, 7.829], [0.31, 5.913, 7.281], [3.46, 8.271, 6.155], [3.26, 6.368, 10.766], [8.858, 8.914, 8.98], [5.643, 9.071, 8.763], [2.47, 8.849, 11.026], [2.117, 8.838, 8.58], [7.311, 4.863, 5.491], [4.976, 3.59, 5.439], [1.847, 2.175, 7.784], [2.095, 8.552, 6.981], [9.044, 7.389, 9.511], [3.871, 5.411, 16.005], [7.731, 0.623, 9.998], [9.296, 1.217, 6.322], [6.501, 6.956, 12.055], [3.224, 4.006, 9.407], [4.357, 10.012, 9.081], [9.771, 6.56, 8.306], [7.703, 6.506, 9.734], [6.4, 3.652, 8.272], [5.002, 7.804, 6.229], [8.697, 2.614, 5.746], [9.691, 7.632, 10.995], [8.28, 0.032, 5.772], [10.337, 0.362, 10.205], [10.027, 9.549, 15.203], [5.485, 5.286, 10.27], [9.04, 0.025, 9.268], [7.183, 1.933, 10.788], [4.312, 8.046, 16.335], [6.719, 10.214, 6.176], [3.318, 1.574, 5.918], [5.481, 2.404, 7.702], [2.269, 9.757, 16.334], [3.807, 9.503, 16.819], [8.514, 4.124, 6.303], [2.401, 0.726, 10.045], [6.064, 8.851, 5.552], [6.87, 5.818, 10.956], [1.33, 1.493, 12.234], [1.253, 4.799, 8.013], [3.205, 7.617, 11.781], [6.276, 2.448, 22.737], [8.655, 9.385, 20.426], [7.741, 2.446, 24.13], [6.31, 6.457, 16.298], [10.161, 0.729, 20.89], [1.023, 5.949, 22.74], [1.024, 9.453, 22.737], [1.026, 2.452, 22.746], [8.999, 9.462, 22.539], [3.787, 7.702, 24.496], [9.972, 9.345, 18.872], [10.179, 7.614, 20.928], [0.637, 8.07, 13.113], [6.593, 4.194, 24.559], [3.75, 9.463, 22.54], [10.357, 5.916, 16.739], [9.182, 1.818, 14.376], [3.786, 4.2, 24.506], [5.163, 7.697, 23.03], [7.746, 5.946, 24.128], [9.806, 2.543, 18.904], [1.348, 7.701, 24.549], [9.002, 2.45, 22.547], [5.157, 0.699, 23.029], [0.267, 9.126, 16.918], [2.079, 5.575, 19.732], [4.228, 9.744, 18.358], [10.407, 0.702, 23.032], [7.778, 7.627, 20.125], [4.037, 6.114, 20.321], [3.929, 9.36, 20.342], [6.599, 7.697, 24.555], [2.891, 3.745, 16.274], [8.613, 2.408, 20.528], [7.746, 9.45, 24.126], [0.89, 4.064, 19.323], [9.263, 4.532, 15.725], [1.96, 2.351, 19.58], [2.496, 5.949, 24.126], [6.273, 9.448, 22.74], [2.494, 2.45, 24.134], [9.033, 4.201, 24.503], [7.696, 0.666, 20.112], [1.342, 0.699, 24.558], [8.384, 2.184, 11.908], [3.884, 2.834, 17.573], [4.547, 6.319, 18.403], [4.858, 4.362, 20.842], [9.033, 0.698, 24.504], [7.652, 4.13, 20.17], [1.144, 4.211, 17.238], [8.674, 5.867, 20.428], [6.59, 0.699, 24.555], [2.629, 2.494, 14.73], [3.784, 0.702, 24.502], [1.345, 4.203, 24.561], [10.411, 7.702, 23.027], [1.15, 7.656, 19.6], [0.739, 0.795, 19.194], [10.41, 4.198, 23.035], [9.923, 5.662, 18.793], [9.0, 5.952, 22.543], [9.038, 7.703, 24.496], [3.753, 5.947, 22.543], [2.495, 9.454, 24.124], [3.751, 2.454, 22.548], [5.158, 4.195, 23.034], [9.284, 7.561, 16.678], [6.274, 5.945, 22.744], [7.758, 0.682, 13.236], [5.129, 7.783, 20.874], [10.176, 4.183, 20.947], [4.547, 2.444, 19.679], [1.203, 6.67, 13.563], [2.716, 7.707, 20.731], [0.667, 5.513, 12.757], [6.557, 1.741, 16.929], [7.27, 10.431, 15.38], [7.538, 7.949, 15.193], [0.802, 0.593, 14.331], [4.846, 0.546, 20.886], [1.221, 7.419, 17.609], [1.044, 6.432, 15.051], [0.22, 0.764, 17.196], [4.767, 0.126, 15.946], [9.254, 9.824, 12.673], [1.914, 9.712, 19.583], [8.931, 2.382, 16.663], [3.925, 2.051, 12.824], [4.491, 8.439, 12.278], [6.101, 0.905, 15.747], [2.695, 6.965, 13.21], [9.235, 4.188, 13.2], [5.978, 1.716, 14.427]]}, "structure_after_r2SCAN": {"cell_angstrom": [10.5, 10.5, 30.0], "elements": "O O O O Si O Si O O O O O Si O O Si Si Si O Si Si O O O Si O Si O O Si O O O Si O O O O O Si Si O O Si O O O O O Si Si O O O O O O Si Si O Si O O O Si Si O O Si O O Si O Hf Hf O O O O O O O O O O O O Hf O O Hf Hf O O O Hf Hf O O Hf O Hf Hf O Hf Hf Hf Hf O O Hf O Hf O O O O O O O O O O Hf O O O O Hf Hf Hf Hf O O O O Hf O Hf O O Hf O O La P O O O O La La O O O O O O O La La O P O La O", "tags": "0100111100100001010001101111000100100000111011001000101111110001101011012121122222111221122212221112111211211122221211112111212221121222222121111111111111111111111111", "positions_angstrom": [[7.958, 3.794, 7.8], [6.198, 8.74, 10.242], [5.118, 6.359, 5.5], [9.864, 5.05, 6.249], [2.859, 9.722, 9.688], [0.882, 2.885, 9.997], [3.944, 4.885, 10.557], [6.699, 9.324, 12.918], [9.252, 0.925, 7.951], [0.346, 1.408, 5.818], [3.877, 4.035, 11.912], [6.62, 9.999, 7.814], [1.799, 3.466, 8.762], [5.679, 4.941, 7.588], [5.818, 0.955, 5.641], [4.676, 6.318, 16.624], [1.825, 1.175, 6.496], [5.985, 8.418, 11.821], [1.164, 7.209, 6.707], [4.845, 2.131, 6.191], [5.746, 4.946, 5.956], [6.644, 3.049, 9.782], [6.021, 1.283, 11.775], [1.703, 10.051, 6.501], [1.018, 1.367, 10.623], [7.703, 4.717, 11.696], [9.546, 8.152, 12.485], [8.737, 7.094, 13.383], [5.318, 7.782, 7.829], [0.31, 5.913, 7.281], [3.46, 8.271, 6.155], [3.286, 6.388, 10.681], [8.858, 8.914, 8.98], [5.643, 9.071, 8.763], [2.448, 8.854, 11.018], [2.117, 8.838, 8.58], [7.311, 4.863, 5.491], [4.976, 3.59, 5.439], [1.847, 2.175, 7.784], [2.095, 8.552, 6.981], [9.03, 7.382, 9.494], [3.755, 5.253, 15.794], [7.723, 0.584, 9.979], [9.296, 1.217, 6.322], [6.396, 6.878, 12.02], [3.228, 3.994, 9.376], [4.357, 10.012, 9.081], [9.771, 6.56, 8.306], [7.674, 6.52, 9.702], [6.4, 3.652, 8.272], [5.002, 7.804, 6.229], [8.697, 2.614, 5.746], [9.704, 7.574, 10.955], [8.28, 0.032, 5.772], [10.35, 0.346, 10.176], [9.928, 9.391, 15.044], [5.489, 5.237, 10.184], [9.041, 0.014, 9.261], [7.142, 1.88, 10.761], [4.286, 7.864, 16.122], [6.719, 10.214, 6.176], [3.318, 1.574, 5.918], [5.481, 2.404, 7.702], [2.176, 9.531, 16.127], [3.711, 9.294, 16.623], [8.514, 4.124, 6.303], [2.411, 0.733, 10.021], [6.064, 8.851, 5.552], [6.851, 5.787, 10.904], [1.321, 1.464, 12.2], [1.253, 4.799, 8.013], [3.182, 7.596, 11.741], [6.066, 2.231, 22.548], [8.484, 9.17, 20.233], [7.531, 2.228, 23.941], [6.218, 6.202, 16.184], [9.981, 0.519, 20.708], [0.813, 5.731, 22.551], [0.814, 9.236, 22.548], [0.816, 2.234, 22.558], [8.789, 9.244, 22.35], [3.577, 7.485, 24.307], [9.828, 9.146, 18.699], [9.981, 7.399, 20.742], [0.609, 7.978, 13.053], [6.384, 3.976, 24.37], [3.54, 9.245, 22.352], [10.227, 5.753, 16.586], [9.149, 1.678, 14.314], [3.576, 3.983, 24.318], [4.953, 7.479, 22.841], [7.536, 5.728, 23.94], [9.643, 2.333, 18.722], [1.139, 7.484, 24.36], [8.792, 2.232, 22.359], [4.947, 0.481, 22.84], [0.146, 8.944, 16.751], [1.885, 5.384, 19.556], [4.09, 9.507, 18.172], [10.198, 0.484, 22.843], [7.609, 7.426, 19.886], [3.834, 5.905, 20.132], [3.758, 9.14, 20.154], [6.389, 7.479, 24.366], [2.745, 3.621, 16.135], [8.434, 2.193, 20.346], [7.536, 9.233, 23.937], [0.712, 3.868, 19.15], [9.131, 4.393, 15.549], [1.782, 2.168, 19.416], [2.286, 5.731, 23.937], [6.063, 9.23, 22.551], [2.284, 2.232, 23.945], [8.823, 3.983, 24.314], [7.534, 0.453, 19.91], [1.132, 0.481, 24.369], [8.32, 2.129, 11.892], [3.721, 2.719, 17.433], [4.365, 6.135, 18.215], [4.653, 4.16, 20.661], [8.823, 0.48, 24.315], [7.475, 3.911, 19.97], [0.984, 4.029, 17.074], [8.479, 5.66, 20.233], [6.38, 0.481, 24.366], [2.548, 2.339, 14.626], [3.574, 0.484, 24.314], [1.135, 3.985, 24.372], [10.201, 7.484, 22.838], [0.97, 7.481, 19.436], [0.582, 0.611, 19.029], [10.2, 3.981, 22.846], [9.733, 5.447, 18.6], [8.79, 5.734, 22.354], [8.828, 7.485, 24.307], [3.543, 5.729, 22.354], [2.285, 9.236, 23.935], [3.541, 2.236, 22.359], [4.948, 3.978, 22.845], [9.156, 7.398, 16.515], [6.064, 5.727, 22.555], [7.734, 0.58, 13.184], [4.942, 7.557, 20.686], [9.98, 3.973, 20.759], [4.393, 2.231, 19.52], [1.172, 6.562, 13.448], [2.528, 7.51, 20.562], [0.661, 5.438, 12.585], [6.367, 1.576, 16.883], [7.202, 10.309, 15.361], [7.366, 7.781, 15.094], [0.767, 0.47, 14.283], [4.659, 0.321, 20.709], [1.087, 7.223, 17.453], [0.966, 6.249, 14.916], [0.116, 0.577, 17.026], [4.664, -0.059, 15.784], [9.211, 9.752, 12.56], [1.764, 9.534, 19.401], [8.743, 2.243, 16.531], [3.889, 2.032, 12.723], [4.446, 8.433, 12.277], [5.991, 0.746, 15.673], [2.669, 6.885, 13.14], [9.229, 4.114, 13.118], [5.917, 1.572, 14.361]]}, "run_times": ["melt and quench of 2 cells with the learned potential PET-MAD, 64 runs (166 atoms): 2,518 to 6,995 s each on 4 vCPUs (AMD EPYC, Intel Xeon).", "r²SCAN relaxation, 128 runs (166 atoms): 120 to 967 s each on 16 vCPUs (AMD EPYC, Intel Xeon).", "HSE06 single point, 4 runs (166 atoms): 465 to 1,938 s each on 16 vCPUs (AMD EPYC, Intel Xeon)."]}